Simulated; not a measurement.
{"formula": "CsTlBeF4", "space_group": "P2_1/m", "property": "refractive index and optical absorption", "method": {"name": "r²SCAN by independent particles, moved to HSE06's gap, without excitons, local fields, phonons or spin–orbit coupling", "program": "dft", "known_error": "In our tests on 54 crystals with direct gaps over 1.2 eV, it missed the refractive index measured below the gap by 3% on average, while Abbe numbers were about a quarter too high, and absorption near the edge was often only half the measured."}, "notes": ["If p, d or f levels of Tl form a band edge, spin–orbit coupling mixes them, which can shrink the spread between polarisations.", "The onsets share the error of HSE06's gap. In our tests on ten halides of Tl or Pb, HSE06 without spin–orbit coupling missed the measured gap by 0.3 eV on average, either way.", "In our tests on five halides of Tl or Pb, HSE06's gap with the coupling was 0.4 to 1.0 eV narrower than the measured one.", "Coordinates of k are in the reciprocal axes of the conventional cell.", "The remaining notes are on the crystal's structure and ground state.", "Without spin–orbit coupling, the gap in r²SCAN of a halide of Tl or Pb is typically about 10% too narrow.", "With spin–orbit coupling a gap in r²SCAN is usually too narrow, so it needn't be nearer the real one than the gap without."], "caution": "Some of these results are doubtful; see the notes after them.", "values": {"refractive_index_at_long_wavelengths": 1.63, "electronic_permittivity": 2.67, "refractive_index_at_589_nm": 1.66, "refractive_index_at_589_nm_by_polarisation": {"nearly perpendicular to the ab plane": 1.64, "at 3° from a": 1.66, "along b": 1.68}, "birefringence_at_long_wavelengths": 0.032, "birefringence_at_589_nm": 0.041, "abbe_number": 37, "onset_of_direct_absorption_at_1_per_μm_eV": 5.25, "onset_above_band_gap_eV": 0.0, "onset_of_direct_absorption_at_10_per_μm_eV": 5.42, "direct_absorption_at_589_nm_per_μm": 0, "efficiency_of_an_ideal_solar_cell_0.5_μm_thick_by_direct_absorption_percent": 0.0}, "structure": {"cell": {"a": 5.545, "b": 5.929, "c": 8.013, "beta": 104.33}, "sites": [["Cs", "2e", 0.2167, 0.25, 0.1145], ["Tl", "2e", 0.817, 0.25, 0.5029], ["Be", "2e", 0.3919, 0.25, 0.7244], ["F", "2e", 0.347, 0.25, 0.5209], ["F", "2e", 0.6758, 0.25, 0.8066], ["F", "4f", 0.2689, 0.0353, 0.7767]], "relaxed_in": "r²SCAN", "starting_structure": "a calculated one from the Alexandria database"}, "ground_state": {"method": "r²SCAN", "program": "dft", "energy_above_hull_meV_per_atom": 15, "magnetic_order": "none"}, "notes_on_the_results": {"notes": ["Every transition is moved up by 0.65 eV, which makes the least direct gap 5.25 eV, as in HSE06. That is also its band gap.", "The transition across r²SCAN's least direct gap, at a point near k = (0.5, 0.33, −0.01), is allowed: its Kane energy 2|p|²/m is 1.75 eV, as a mean over polarisations.", "Some polarisation reaches 1 per μm at 5.25 eV, and at 6.63 eV all of them do, a spread of 1.38 eV. The first polarisation lies along b and the last nearly perpendicular to the ab plane, 90° apart.", "Up to 12 eV, the mean ε₂, smoothed by 0.1 eV, has peaks of 1.7 at 6.3 eV, 2.9 at 7.3 eV and 1.5 at 11.6 eV.", "Spin–orbit coupling, which is left out, narrows the least direct gap by 0.25 eV, and may move the onsets by as much."]}, "run_times": {"this_property": ["HSE06 single point with band energies (14 atoms, 24 k-points, bands at 5 k-points): 17 s on 16 vCPUs (Intel Xeon).", "r²SCAN single point with independent-particle optics (14 atoms, 72 k-points, 36-point k-mesh for the optics, 103 bands, k·p interpolation between the k-points): 59 s on 4 vCPUs (Intel Xeon).", "r²SCAN single point with independent-particle optics (14 atoms, 72 k-points, 1 k-point for the optics, 31 empty bands): 47 s on 4 vCPUs (Intel Xeon).", "Together these used 12 vCPU-minutes."]}}